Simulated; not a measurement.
{"formula": "CaSeO3", "space_group": "Pnma", "property": "lattice thermal conductivity", "of": {"temperature_K": 600}, "method": {"name": "the phonons' Boltzmann equation with three-phonon, four-phonon and isotope scattering, and wave-like tunnelling between branches, on forces from r²SCAN", "program": "The DFT code, phono3py 4.13 and FourPhonon 1.3, with our own scripts for the force constants", "known_error": "In our test of r²SCAN near 300 K on 7 crystals with such strongly damped phonons, it was typically a factor of 1.4 from the measured value, and mostly too low."}, "notes": ["The crystal is taken as perfectly ordered, and any mixing of its elements on one kind of site, as in a solid solution, would usually lower the conductivity, and greatly if their masses differ widely.", "The conductivity is a mean over directions, for the perfect lattice as it is at 0 K, whether or not that survives to this temperature.", "The force constants were fitted to the forces in 70 randomly displaced supercells, with Born charges found by perturbation theory with r²SCAN.", "The strongest bonds set the cubic forces' share, which says little of a loosely held atom.", "The carriers' medians are weighted by the heat that each mode carries, and that of the free path needn't be the product of the other two. These medians follow whichever modes still carry the heat, so more scattering can raise them.", "Branches are counted from the lowest at each wavevector.", "The phonons' mesh has 315 wavevectors, and a listed mode's share of the heat is that of all its equivalent wavevectors together. The modes nearest Γ also stand for the longer waves that the mesh misses, so their shares, and those of the lowest frequencies, depend on the mesh.", "Tunnelling between branches is in the conductivity, and is left out of the shares of the heat and of the medians.", "An element's sites are numbered in the order in which the structure lists them.", "Wavevectors q are in the reciprocal axes of the conventional cell.", "The remaining notes are on the crystal's structure and ground state.", "The gap in r²SCAN is typically 20 to 30% too narrow, by our tests."], "caution": "Some of these results are doubtful; see the notes after them.", "structure": {"cell": {"a": 6.44, "b": 8.346, "c": 5.362}, "sites": [["Ca", "4a", 0, 0, 0], ["Se", "4c", 0.0287, 0.25, 0.4834], ["O", "4c", 0.0794, 0.25, 0.796], ["O", "8d", 0.1724, 0.0923, 0.3731]], "relaxed_in": "r²SCAN", "starting_structure": "a calculated one from the Alexandria database"}, "values": {"conductivity_W_per_m_K": 2.6, "conductivity_by_axis_W_per_m_K": {"a": 2.4, "b": 2.8, "c": 2.6}, "isotopically_pure_conductivity_W_per_m_K": 2.6, "conductivity_in_100_nm_grains_W_per_m_K": 2.3, "conductivity_by_axis_within_one_100_nm_grain_W_per_m_K": {"a": 2.0, "b": 2.5, "c": 2.3}, "frequency_below_which_heat_is_carried_in_100_nm_grains_cm-1": {"50%": 76, "90%": 206}, "percent_of_heat_by_the_lowest_three_branches_in_100_nm_grains": 55, "lattice_thermal_diffusivity_mm2_per_s": 0.97, "isochoric_heat_capacity_MJ_per_m3_K": 2.67, "heat_carriers": {"median_free_path_nm": 8.9, "median_speed_km_per_s": 2.5, "median_lifetime_ps": 3.2, "percent_of_heat_capacity_that_carries_half_the_heat": 1.6}, "frequency_below_which_heat_is_carried_cm-1": {"50%": 69, "90%": 186}, "percent_of_heat_by_frequency_cm-1": {"0 to 50": 32, "50 to 100": 38, "100 to 150": 15, "150 to 200": 7, "200 to 250": 3, "250 to 300": 1, "over 300": 5}, "percent_of_heat_by_branch": {"1": 22, "2": 19, "3": 19, "4": 6, "5": 3, "6": 3, "7 to 60": 28}, "modes_that_carry_the_most_heat": [{"branch": 3, "at": "q = (1/7, 0, 0)", "equivalent_wavevectors": 2, "frequency_cm-1": 37, "speed_km_per_s": 4.9, "lifetime_ps": 13, "percent_of_heat": 2.4}, {"branch": 3, "at": "q = (1/7, 0, 1/9)", "equivalent_wavevectors": 4, "frequency_cm-1": 53, "speed_km_per_s": 4.9, "lifetime_ps": 7.4, "percent_of_heat": 2.4}, {"branch": 3, "at": "q = (0, 0, 1/9)", "equivalent_wavevectors": 2, "frequency_cm-1": 38, "speed_km_per_s": 5.4, "lifetime_ps": 9.5, "percent_of_heat": 2.0}, {"branch": 1, "at": "q = (1/7, 1/5, 1/9)", "equivalent_wavevectors": 8, "frequency_cm-1": 30, "speed_km_per_s": 2.6, "lifetime_ps": 12, "percent_of_heat": 1.9}, {"branch": 1, "at": "q = (0, 1/5, 0)", "equivalent_wavevectors": 2, "frequency_cm-1": 21, "speed_km_per_s": 2.5, "lifetime_ps": 30, "percent_of_heat": 1.7}, {"branch": 3, "at": "q = (0, 1/5, 0)", "equivalent_wavevectors": 2, "frequency_cm-1": 40, "speed_km_per_s": 4.6, "lifetime_ps": 8.7, "percent_of_heat": 1.6}, {"branch": 3, "at": "q = (1/7, 1/5, 0)", "equivalent_wavevectors": 4, "frequency_cm-1": 51, "speed_km_per_s": 4.3, "lifetime_ps": 6.0, "percent_of_heat": 1.6}, {"branch": 1, "at": "q = (1/7, 0, 0)", "equivalent_wavevectors": 2, "frequency_cm-1": 18, "speed_km_per_s": 2.4, "lifetime_ps": 33, "percent_of_heat": 1.5}], "heat_capacity_weighted_anharmonic_linewidth_percent_of_frequency": 4.8, "cubic_forces_at_classical_thermal_displacements_percent_of_harmonic": 23, "four_phonon_percent_of_heat_carrying_phonons_scattering": 12, "tunnelling_percent_of_conductivity": 19}, "ground_state": {"method": "r²SCAN", "program": "dft", "energy_above_hull_meV_per_atom": 22, "magnetic_order": "none"}, "notes_on_the_results": {"notes": ["The conductivity would be 12% higher without four-phonon scattering, and unchanged in the relaxation-time approximation.", "Our own correction for the longest sound waves, which phono3py's mesh samples poorly, gives 10% of the conductivity.", "The grains' walls are taken to scatter every phonon. The conductivity in grains includes 0.48 W/(m K) of tunnelling, which was calculated again with the walls' scattering added to the modes' widths. The values by axis within one grain include tunnelling.", "Tunnelling isn't calculated again for the mean values without four-phonon scattering and with one isotope of each element, but is held at 0.48 W/(m K).", "By the fitted force constants, the lowest optical mode at Γ is 86 cm⁻¹, moving the atoms mostly along a, with 56% of its kinetic energy on Ca and 37% on O (35% on O2); and the lowest mode of the waves that double the cell, at q = (0, 1/2, 0), is 49 cm⁻¹, moving the atoms mostly along a, with 44% of its kinetic energy on Se, 28% on Ca and 28% on O (20% on O2). A mode can be low because its atoms are heavy, so these shares needn't show which atom is held most loosely.", "At 600 K its phonons are strongly damped. Heat then also shifts their frequencies, which is left out, and can change the value by a third or more.", "A separate calculation of its harmonic spectrum, by frozen waves, found no imaginary mode at its own wavevectors.", "The remaining notes are on the crystal's structure and ground state.", "The crystal lies 22 meV per atom above another structure of this formula, one from the Materials Project in space group P2_1/c."]}, "run_times": {"this_property": ["Drawing of randomly displaced supercells: 2 s on 4 vCPUs (AMD EPYC).", "r²SCAN single point, 62 runs: from 5 s (100 atoms, 2 k-points) to 34 s (100 atoms, 2×2×2 k-mesh) on 16 vCPUs, summing to 14 min.", "r²SCAN single point, 12 runs (60 atoms, 4 k-points): 20 to 28 s each on 4 vCPUs (Intel Xeon), summing to 4.8 min.", "r²SCAN DFPT permittivity and Born charges with their ground state (20 atoms, 36 k-points, further k-points of its own for the field's response): 20 s on 16 vCPUs (Intel Xeon).", "phono3py and FourPhonon, phonon Boltzmann transport with three-phonon scattering and randomly sampled four-phonon processes, after a fit of force constants to given forces (20 atoms, 315 three-phonon q-points): 6.0 min on 16 vCPUs (AMD EPYC).", "Together these used 5.8 vCPU-hours."]}}